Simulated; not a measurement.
{"formula": "La3Pt3Bi4", "space_group": "I-43d", "property": "surface energy and work function", "of": {"face": "(1 0 0)", "termination": "half a plane of La2Pt2, with 2 Bi at 0.86 Å beneath it as cut"}, "method": {"name": "r²SCAN+rVV10 on a slab", "program": "dft", "known_error": "In our r²SCAN tests, work functions were 0.2 eV too low on average and up to 0.7 (37 faces of 16 crystals), and five elements' mean surface energies within 21% of measurement; compounds' are untested."}, "notes": ["The surface stress is rough: in our test on one face of a metal, it went from 0.8 to 1.9 N/m with the mesh and the thickness.", "The cut leaves half of one plane on each side, and a face that ends in a whole plane can have very different values.", "The cut breaks 15.5 La–Bi (3.51 to 3.53 Å), 7.7 La–Pt (3.11 Å) and 7.7 Pt–Bi (2.85 Å) bonds per nm², for the two new faces together.", "The slab is bare and stoichiometric. A learned potential (PET-OMat) chose its cut and starting positions, from which r²SCAN+rVV10 relaxed it. A reconstruction may have been missed, and no other thickness was tried.", "The values leave out spin–orbit coupling."], "caution": "Some of these results are doubtful; see the notes after them.", "values": {"surface_energy_J_per_m2": 1.11, "work_function_eV": 3.85, "tensile_surface_stress_averaged_over_directions_N_per_m": 0.8, "outer_atoms_move_out_from_slab_middle_A": {"La": -0.52, "Pt": -0.6}}, "structure": {"cell": {"a": 10.172}, "sites": [["La", "12a", 0.375, 0, 0.25], ["Pt", "12b", 0.875, 0, 0.25], ["Bi", "16c", 0.0845, 0.0845, 0.0845]], "relaxed_in": "r²SCAN+rVV10", "starting_structure": "a calculated one from the Materials Project", "slab": {"atoms": 60, "thickness_A": 15.3, "surface_cell": {"a": 10.17, "b": 10.17, "gamma": 90.0}}}, "ground_state": {"method": "r²SCAN+rVV10", "program": "dft", "energy_above_hull_meV_per_atom": 9, "magnetic_order": "none"}, "notes_on_the_results": {"notes": ["Relaxing forms new Bi–Bi bonds of 3.18 Å.", "It moves Bi atoms by up to 2.7 Å, so the values are of a face that has rearranged, and may no longer end as it was cut.", "Another cut of this face gives 1.07 J/m², as the mean of its two sides.", "Another cut of this face gives 1.08 J/m², as the mean of its two sides."]}, "run_times": {"this_property": ["The learned potential PET-OMat, first guess at the structure, which DFT may not use (20 atoms): 11 s on 4 vCPUs (AMD EPYC).", "The learned potential PET-OMat, screening and relaxations of candidate slabs, 3 runs (at most 112 atoms): from 42 s (1 face) to 3.8 min (7 faces) on 16 vCPUs, summing to 5.3 min.", "r²SCAN+rVV10 relaxation in a fixed cell, 6 runs (cell with vacuum): from 2.2 min (40 atoms, 25 k-points, 5 steps) to 8.9 min (60 atoms, 16 k-points, 13 steps) on 16 vCPUs (AMD EPYC), summing to 25 min.", "r²SCAN+rVV10 relaxation in a fixed cell (40 atoms, 25 k-points, cell with vacuum, 6 steps): 8 s on one H100 GPU.", "r²SCAN+rVV10 single point, 9 runs: from 72 s (20 atoms, 448 k-points) to 3.8 min (60 atoms, 28 k-points, cell with vacuum) on 16 vCPUs (AMD EPYC), summing to 23 min.", "r²SCAN+rVV10 single point (40 atoms, 49 k-points, cell with vacuum): 8 s on one H100 GPU.", "Together these used 14 vCPU-hours and 16 s of an H100.", "These runs were for 7 cuts of its faces together."]}}